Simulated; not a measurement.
{"formula": "Y6Bi2TeSe3", "space_group": "C2/m", "property": "plasma frequency and Fermi velocity", "method": {"name": "r²SCAN+rVV10", "program": "The DFT code and BoltzTraP2 26.3.1", "known_error": "In our tests on 28 metals, its plasma frequencies missed the measured ones by 13% in the median and were mostly too high, most of all in the magnets Fe and FeSn, at 1.7 and 2.6 times the measured."}, "notes": ["BoltzTraP2 interpolated the bands from 11827 irreducible k-points. The sums over the Fermi surface are at 300 K, without spin–orbit coupling. The plasma frequency is Drude's, unscreened. All electrons are taken to have one mean free path λ, which isn't calculated. Correlations that make electrons heavier are left out."], "structure": {"cell": {"a": 18.503, "b": 4.229, "c": 8.489, "beta": 103.78}, "sites": [["Y", "4i", 0.1619, 0, 0.5956], ["Y", "4i", 0.173, 0, 0.0723], ["Y", "4i", 0.495, 0, 0.268], ["Bi", "4i", 0.334, 0, 0.6677], ["Te", "2a", 0, 0, 0], ["Se", "2c", 0, 0, 0.5], ["Se", "4i", 0.334, 0, 0.1658]], "relaxed_in": "r²SCAN+rVV10", "starting_structure": "a calculated one from the Alexandria database"}, "values": {"plasma_frequency_eV": 3.19, "rms_fermi_velocity_1e5_m_per_s": 5.29, "resistivity_times_mean_free_path_1e-16_ohm_m2": 26.9, "lowest_plasma_frequency_eV": 2.73, "highest_plasma_frequency_eV": 3.5, "resistivity_times_mean_free_path_along_best_axis_1e-16_ohm_m2": 22.8, "resistivity_times_mean_free_path_along_worst_axis_1e-16_ohm_m2": 35.4}, "ground_state": {"method": "r²SCAN+rVV10", "program": "dft", "energy_above_hull_meV_per_atom": 32, "magnetic_order": "none"}, "notes_on_the_results": {"notes": ["The plasma frequency is 3.50 eV along b, 3.28 at 32° from the normal to the ab plane and 2.73 at 10° from [10−1], with a root mean square of 3.19. On their own k-mesh, these sums have 0.37 states per eV and atom at the Fermi level.", "The resistivity times λ is 22.8 × 10⁻¹⁶ Ω m² along b, 25.4 at 29° from [101] and 35.4 at 12° from [10−1], with a harmonic mean of 26.9."]}, "run_times": {"this_property": ["r²SCAN+rVV10 single point with band energies, 19 runs (12 atoms, 135 k-points): from 16 s (bands at 80 k-points) to 91 s (bands at 1,690 k-points) on 16 vCPUs, summing to 18 min.", "BoltzTraP2, band interpolation and Boltzmann transport, 4 runs (12 atoms, 5 bands): from 5 s (80 irreducible k-points) to 18 s (1,453 irreducible k-points) on 4 vCPUs (AMD EPYC), summing to 36 s.", "BoltzTraP2, band interpolation and Boltzmann transport, 2 runs (12 atoms, 5 bands): 42 s (3,979 irreducible k-points) and 8.1 min (11,827 irreducible k-points) on 32 vCPUs.", "Together these used 9.6 vCPU-hours."]}}